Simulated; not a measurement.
{"formula": "Bi2Cu(SeO3)4", "space_group": "P2_1/c", "property": "infrared spectrum", "method": {"name": "r²SCAN, from the harmonic vibrations at Γ and the Born charges, with those charges from Berry phases, and with the electronic permittivity in HSE06", "program": "dft", "known_error": "In our tests of r²SCAN on 200 measured infrared and Raman lines of 41 crystals, half of the frequencies were within 1.6% and nine in ten within 7%, soft ones worst, but no intensity was compared with a measurement; none of those tests was on a magnet."}, "notes": ["In our tests HSE06's electronic permittivity was 5% below the measured one in MnO, and 7 to 25% below PBEsol+U's in four oxides.", "By symmetry, the optical modes are 27Ag + 27Bg, seen in Raman spectra alone; and 29Au + 28Bu, seen in infrared spectra alone.", "Only a few kinds of bond are examined in naming a mode's motion, so it may also stretch others.", "The lines are at their harmonic, transverse frequencies. Stability away from Γ wasn't calculated. Intensities are areas, averaged over directions and for a mole of the formula as it's written. A relative one has the largest as 100, and is null where symmetry forbids the line. Brackets give the direction of the field that is absorbed. Only the main shares of the kinetic energy are given.", "The values leave out spin–orbit coupling.", "The remaining notes are on the crystal's structure and ground state.", "r²SCAN can choose the wrong magnetic order, or give one to a crystal that really has none."], "caution": "Some of these results are doubtful; see the notes after them.", "structure": {"cell": {"a": 10.625, "b": 7.289, "c": 8.163, "beta": 110.78}, "sites": [["Bi", "4e", 0.4017, 0.1196, 0.2517], ["Cu", "2a", 0, 0, 0], ["Se", "4e", 0.1314, 0.1659, 0.3864], ["Se", "4e", 0.3096, 0.672, 0.3576], ["O", "4e", 0.0476, 0.1321, 0.8276], ["O", "4e", 0.1471, 0.1117, 0.1872], ["O", "4e", 0.2959, 0.2247, 0.4784], ["O", "4e", 0.3151, 0.6155, 0.5623], ["O", "4e", 0.408, 0.5158, 0.306], ["O", "4e", 0.42, 0.6441, 0.9172]], "relaxed_in": "r²SCAN", "starting_structure": "a calculated one from the Materials Project"}, "values": {"infrared_active_lines": 57, "strongest_line_cm-1": 627, "its_intensity_km_per_mol": 2456, "total_intensity_km_per_mol": 13514, "highest_polar_longitudinal_frequency_cm-1": 833, "lines": [{"frequency_cm-1": 32, "symmetry": "Au (∥ b)", "relative_intensity": 0, "raman_active": false, "kinetic_energy": "Se 30%, O 29%, Cu 21%"}, {"frequency_cm-1": 43, "symmetry": "Au (∥ b)", "relative_intensity": 0, "raman_active": false, "kinetic_energy": "Bi 61%, O 18%, Se 16%"}, {"frequency_cm-1": 47, "symmetry": "Ag", "relative_intensity": null, "raman_active": true, "kinetic_energy": "Bi 57%, Se 25%, O 18%"}, {"frequency_cm-1": 47, "symmetry": "Bg", "relative_intensity": null, "raman_active": true, "kinetic_energy": "Bi 62%, O 26%"}, {"frequency_cm-1": 49, "symmetry": "Bu (⊥ b)", "relative_intensity": 3, "raman_active": false, "kinetic_energy": "O 34%, Se 29%, Cu 24%"}, {"frequency_cm-1": 55, "symmetry": "Ag", "relative_intensity": null, "raman_active": true, "kinetic_energy": "Bi 50%, Se 31%, O 19%"}, {"frequency_cm-1": 61, "symmetry": "Bg", "relative_intensity": null, "raman_active": true, "kinetic_energy": "Bi 51%, O 26%, Se 24%"}, {"frequency_cm-1": 65, "symmetry": "Bg", "relative_intensity": null, "raman_active": true, "kinetic_energy": "O 47%, Se 41%", "motion": "shifts SeO₃ groups"}, {"frequency_cm-1": 66, "symmetry": "Bu (⊥ b)", "relative_intensity": 6, "raman_active": false, "kinetic_energy": "Se 45%, O 32%, Bi 23%", "motion": "shifts SeO₃ groups"}, {"frequency_cm-1": 69, "symmetry": "Au (∥ b)", "relative_intensity": 0, "raman_active": false, "kinetic_energy": "Bi 76%"}, {"frequency_cm-1": 70, "symmetry": "Ag", "relative_intensity": null, "raman_active": true, "kinetic_energy": "Bi 44%, Se 31%, O 26%"}, {"frequency_cm-1": 77, "symmetry": "Bu (⊥ b)", "relative_intensity": 5, "raman_active": false, "kinetic_energy": "Se 38%, Bi 24%, O 22%"}, {"frequency_cm-1": 82, "symmetry": "Ag", "relative_intensity": null, "raman_active": true, "kinetic_energy": "Bi 68%, Se 21%"}, {"frequency_cm-1": 85, "symmetry": "Au (∥ b)", "relative_intensity": 1, "raman_active": false, "kinetic_energy": "O 52%, Cu 22%, Se 16%"}, {"frequency_cm-1": 87, "symmetry": "Bg", "relative_intensity": null, "raman_active": true, "kinetic_energy": "Bi 65%, Se 19%, O 16%"}, {"frequency_cm-1": 89, "symmetry": "Bu (⊥ b)", "relative_intensity": 2, "raman_active": false, "kinetic_energy": "Se 29%, O 27%, Cu 25%"}, {"frequency_cm-1": 97, "symmetry": "Ag", "relative_intensity": null, "raman_active": true, "kinetic_energy": "O 41%, Se 38%, Bi 21%", "motion": "shifts SeO₃ groups"}, {"frequency_cm-1": 98, "symmetry": "Au (∥ b)", "relative_intensity": 8, "raman_active": false, "kinetic_energy": "O 39%, Se 33%, Bi 20%"}, {"frequency_cm-1": 100, "symmetry": "Bu (⊥ b)", "relative_intensity": 1, "raman_active": false, "kinetic_energy": "Bi 51%, Se 26%, O 22%"}, {"frequency_cm-1": 104, "symmetry": "Bg", "relative_intensity": null, "raman_active": true, "kinetic_energy": "O 49%, Bi 27%, Se 24%"}, {"frequency_cm-1": 105, "symmetry": "Au (∥ b)", "relative_intensity": 0, "raman_active": false, "kinetic_energy": "O 32%, Bi 29%, Se 27%"}, {"frequency_cm-1": 113, "symmetry": "Bg", "relative_intensity": null, "raman_active": true, "kinetic_energy": "Se 50%, O 33%, Bi 16%", "motion": "shifts SeO₃ groups"}, {"frequency_cm-1": 118, "symmetry": "Ag", "relative_intensity": null, "raman_active": true, "kinetic_energy": "O 61%, Se 29%"}, {"frequency_cm-1": 120, "symmetry": "Bu (⊥ b)", "relative_intensity": 11, "raman_active": false, "kinetic_energy": "Bi 35%, O 32%, Se 25%"}, {"frequency_cm-1": 127, "symmetry": "Au (∥ b)", "relative_intensity": 2, "raman_active": false, "kinetic_energy": "Se 45%, O 39%", "motion": "shifts SeO₃ groups"}, {"frequency_cm-1": 128, "symmetry": "Ag", "relative_intensity": null, "raman_active": true, "kinetic_energy": "O 42%, Se 42%, Bi 16%", "motion": "shifts SeO₃ groups"}, {"frequency_cm-1": 131, "symmetry": "Bg", "relative_intensity": null, "raman_active": true, "kinetic_energy": "O 56%, Se 34%"}, {"frequency_cm-1": 135, "symmetry": "Au (∥ b)", "relative_intensity": 2, "raman_active": false, "kinetic_energy": "Se 40%, O 34%, Cu 20%", "motion": "shifts SeO₃ groups"}, {"frequency_cm-1": 136, "symmetry": "Ag", "relative_intensity": null, "raman_active": true, "kinetic_energy": "Se 49%, O 43%", "motion": "shifts SeO₃ groups"}, {"frequency_cm-1": 137, "symmetry": "Bu (⊥ b)", "relative_intensity": 0, "raman_active": false, "kinetic_energy": "Se 55%, O 37%", "motion": "shifts SeO₃ groups"}, {"frequency_cm-1": 143, "symmetry": "Bu (⊥ b)", "relative_intensity": 7, "raman_active": false, "kinetic_energy": "O 39%, Bi 27%, Se 24%"}, {"frequency_cm-1": 143, "symmetry": "Bg", "relative_intensity": null, "raman_active": true, "kinetic_energy": "Se 44%, O 37%, Bi 18%", "motion": "shifts SeO₃ groups"}, {"frequency_cm-1": 148, "symmetry": "Au (∥ b)", "relative_intensity": 0, "raman_active": false, "kinetic_energy": "Se 33%, Cu 32%, O 32%"}, {"frequency_cm-1": 149, "symmetry": "Ag", "relative_intensity": null, "raman_active": true, "kinetic_energy": "Se 61%, O 33%", "motion": "shifts SeO₃ groups"}, {"frequency_cm-1": 159, "symmetry": "Bu (⊥ b)", "relative_intensity": 0, "raman_active": false, "kinetic_energy": "O 64%, Cu 26%", "motion": "turns SeO₃ groups"}, {"frequency_cm-1": 163, "symmetry": "Au (∥ b)", "relative_intensity": 1, "raman_active": false, "kinetic_energy": "O 50%, Se 40%"}, {"frequency_cm-1": 164, "symmetry": "Bg", "relative_intensity": null, "raman_active": true, "kinetic_energy": "O 45%, Se 42%"}, {"frequency_cm-1": 165, "symmetry": "Ag", "relative_intensity": null, "raman_active": true, "kinetic_energy": "Se 59%, O 36%", "motion": "shifts SeO₃ groups"}, {"frequency_cm-1": 166, "symmetry": "Au (∥ b)", "relative_intensity": 0, "raman_active": false, "kinetic_energy": "O 55%, Se 33%", "motion": "turns SeO₃ groups"}, {"frequency_cm-1": 169, "symmetry": "Bg", "relative_intensity": null, "raman_active": true, "kinetic_energy": "Se 68%, O 26%", "motion": "shifts SeO₃ groups"}, {"frequency_cm-1": 172, "symmetry": "Bg", "relative_intensity": null, "raman_active": true, "kinetic_energy": "O 63%, Se 31%"}, {"frequency_cm-1": 177, "symmetry": "Bu (⊥ b)", "relative_intensity": 8, "raman_active": false, "kinetic_energy": "O 64%, Se 27%"}, {"frequency_cm-1": 179, "symmetry": "Au (∥ b)", "relative_intensity": 2, "raman_active": false, "kinetic_energy": "O 60%, Cu 20%, Se 18%"}, {"frequency_cm-1": 197, "symmetry": "Ag", "relative_intensity": null, "raman_active": true, "kinetic_energy": "O 65%, Se 27%", "motion": "turns SeO₃ groups"}, {"frequency_cm-1": 208, "symmetry": "Bu (⊥ b)", "relative_intensity": 2, "raman_active": false, "kinetic_energy": "O 91%", "motion": "turns SeO₃ groups"}, {"frequency_cm-1": 209, "symmetry": "Ag", "relative_intensity": null, "raman_active": true, "kinetic_energy": "O 88%", "motion": "turns SeO₃ groups"}, {"frequency_cm-1": 211, "symmetry": "Au (∥ b)", "relative_intensity": 4, "raman_active": false, "kinetic_energy": "O 85%", "motion": "turns SeO₃ groups"}, {"frequency_cm-1": 214, "symmetry": "Bg", "relative_intensity": null, "raman_active": true, "kinetic_energy": "O 86%", "motion": "turns SeO₃ groups"}, {"frequency_cm-1": 225, "symmetry": "Bu (⊥ b)", "relative_intensity": 3, "raman_active": false, "kinetic_energy": "O 52%, Cu 30%, Se 17%", "motion": "turns SeO₃ groups"}, {"frequency_cm-1": 227, "symmetry": "Bg", "relative_intensity": null, "raman_active": true, "kinetic_energy": "O 80%, Se 19%", "motion": "turns SeO₃ groups"}, {"frequency_cm-1": 227, "symmetry": "Ag", "relative_intensity": null, "raman_active": true, "kinetic_energy": "O 94%", "motion": "turns SeO₃ groups"}, {"frequency_cm-1": 231, "symmetry": "Bu (⊥ b)", "relative_intensity": 0, "raman_active": false, "kinetic_energy": "Cu 43%, O 42%"}, {"frequency_cm-1": 237, "symmetry": "Au (∥ b)", "relative_intensity": 0, "raman_active": false, "kinetic_energy": "O 39%, Cu 32%, Se 28%"}, {"frequency_cm-1": 238, "symmetry": "Bg", "relative_intensity": null, "raman_active": true, "kinetic_energy": "O 80%, Se 15%", "motion": "turns SeO₃ groups"}, {"frequency_cm-1": 240, "symmetry": "Bu (⊥ b)", "relative_intensity": 1, "raman_active": false, "kinetic_energy": "O 72%", "motion": "turns SeO₃ groups"}, {"frequency_cm-1": 245, "symmetry": "Au (∥ b)", "relative_intensity": 7, "raman_active": false, "kinetic_energy": "O 64%, Se 30%", "motion": "turns SeO₃ groups"}, {"frequency_cm-1": 257, "symmetry": "Ag", "relative_intensity": null, "raman_active": true, "kinetic_energy": "O 87%", "motion": "turns SeO₃ groups"}, {"frequency_cm-1": 278, "symmetry": "Bu (⊥ b)", "relative_intensity": 3, "raman_active": false, "kinetic_energy": "O 48%, Cu 33%, Se 18%"}, {"frequency_cm-1": 286, "symmetry": "Au (∥ b)", "relative_intensity": 2, "raman_active": false, "kinetic_energy": "O 57%, Cu 37%"}, {"frequency_cm-1": 293, "symmetry": "Bg", "relative_intensity": null, "raman_active": true, "kinetic_energy": "O 91%", "motion": "turns SeO₃ groups"}, {"frequency_cm-1": 309, "symmetry": "Ag", "relative_intensity": null, "raman_active": true, "kinetic_energy": "O 89%", "motion": "turns SeO₃ groups"}, {"frequency_cm-1": 329, "symmetry": "Bu (⊥ b)", "relative_intensity": 14, "raman_active": false, "kinetic_energy": "O 69%, Cu 17%"}, {"frequency_cm-1": 330, "symmetry": "Au (∥ b)", "relative_intensity": 4, "raman_active": false, "kinetic_energy": "O 67%, Cu 24%"}, {"frequency_cm-1": 352, "symmetry": "Bg", "relative_intensity": null, "raman_active": true, "kinetic_energy": "O 88%", "motion": "bends SeO₃ groups"}, {"frequency_cm-1": 352, "symmetry": "Ag", "relative_intensity": null, "raman_active": true, "kinetic_energy": "O 88%", "motion": "bends SeO₃ groups"}, {"frequency_cm-1": 354, "symmetry": "Au (∥ b)", "relative_intensity": 12, "raman_active": false, "kinetic_energy": "O 82%", "motion": "bends SeO₃ groups"}, {"frequency_cm-1": 355, "symmetry": "Bu (⊥ b)", "relative_intensity": 23, "raman_active": false, "kinetic_energy": "O 81%, Se 15%", "motion": "bends SeO₃ groups"}, {"frequency_cm-1": 370, "symmetry": "Ag", "relative_intensity": null, "raman_active": true, "kinetic_energy": "O 88%", "motion": "bends SeO₃ groups"}, {"frequency_cm-1": 379, "symmetry": "Au (∥ b)", "relative_intensity": 1, "raman_active": false, "kinetic_energy": "O 88%", "motion": "bends SeO₃ groups"}, {"frequency_cm-1": 380, "symmetry": "Bu (⊥ b)", "relative_intensity": 13, "raman_active": false, "kinetic_energy": "O 89%", "motion": "bends SeO₃ groups"}, {"frequency_cm-1": 388, "symmetry": "Bg", "relative_intensity": null, "raman_active": true, "kinetic_energy": "O 88%", "motion": "bends SeO₃ groups"}, {"frequency_cm-1": 395, "symmetry": "Bg", "relative_intensity": null, "raman_active": true, "kinetic_energy": "O 90%", "motion": "bends SeO₃ groups"}, {"frequency_cm-1": 397, "symmetry": "Au (∥ b)", "relative_intensity": 0, "raman_active": false, "kinetic_energy": "O 93%", "motion": "bends SeO₃ groups"}, {"frequency_cm-1": 399, "symmetry": "Ag", "relative_intensity": null, "raman_active": true, "kinetic_energy": "O 95%", "motion": "bends SeO₃ groups"}, {"frequency_cm-1": 400, "symmetry": "Bu (⊥ b)", "relative_intensity": 4, "raman_active": false, "kinetic_energy": "O 90%", "motion": "bends SeO₃ groups"}, {"frequency_cm-1": 441, "symmetry": "Au (∥ b)", "relative_intensity": 0, "raman_active": false, "kinetic_energy": "O 86%", "motion": "bends SeO₃ groups"}, {"frequency_cm-1": 442, "symmetry": "Ag", "relative_intensity": null, "raman_active": true, "kinetic_energy": "O 83%, Se 17%", "motion": "bends SeO₃ groups"}, {"frequency_cm-1": 452, "symmetry": "Bg", "relative_intensity": null, "raman_active": true, "kinetic_energy": "O 85%", "motion": "bends SeO₃ groups"}, {"frequency_cm-1": 455, "symmetry": "Bu (⊥ b)", "relative_intensity": 31, "raman_active": false, "kinetic_energy": "O 82%, Se 17%", "motion": "bends SeO₃ groups"}, {"frequency_cm-1": 455, "symmetry": "Ag", "relative_intensity": null, "raman_active": true, "kinetic_energy": "O 89%", "motion": "bends SeO₃ groups"}, {"frequency_cm-1": 476, "symmetry": "Bg", "relative_intensity": null, "raman_active": true, "kinetic_energy": "O 91%", "motion": "bends SeO₃ groups"}, {"frequency_cm-1": 510, "symmetry": "Ag", "relative_intensity": null, "raman_active": true, "kinetic_energy": "O 86%", "motion": "bends SeO₃ groups"}, {"frequency_cm-1": 512, "symmetry": "Bu (⊥ b)", "relative_intensity": 8, "raman_active": false, "kinetic_energy": "O 74%, Cu 19%", "motion": "bends SeO₃ groups"}, {"frequency_cm-1": 512, "symmetry": "Bg", "relative_intensity": null, "raman_active": true, "kinetic_energy": "O 85%", "motion": "bends SeO₃ groups"}, {"frequency_cm-1": 519, "symmetry": "Au (∥ b)", "relative_intensity": 0, "raman_active": false, "kinetic_energy": "O 75%, Cu 18%", "motion": "bends SeO₃ groups"}, {"frequency_cm-1": 523, "symmetry": "Bu (⊥ b)", "relative_intensity": 38, "raman_active": false, "kinetic_energy": "O 79%", "motion": "bends SeO₃ groups"}, {"frequency_cm-1": 543, "symmetry": "Au (∥ b)", "relative_intensity": 0, "raman_active": false, "kinetic_energy": "O 80%", "motion": "bends SeO₃ groups"}, {"frequency_cm-1": 627, "symmetry": "Au (∥ b)", "relative_intensity": 100, "raman_active": false, "kinetic_energy": "O 80%, Se 20%", "motion": "stretches Se–O antisymmetrically"}, {"frequency_cm-1": 635, "symmetry": "Bu (⊥ b)", "relative_intensity": 6, "raman_active": false, "kinetic_energy": "O 82%, Se 18%", "motion": "stretches Se–O antisymmetrically"}, {"frequency_cm-1": 648, "symmetry": "Ag", "relative_intensity": null, "raman_active": true, "kinetic_energy": "O 84%, Se 16%", "motion": "stretches Se–O antisymmetrically"}, {"frequency_cm-1": 673, "symmetry": "Bg", "relative_intensity": null, "raman_active": true, "kinetic_energy": "O 83%, Se 17%", "motion": "stretches Se–O antisymmetrically"}, {"frequency_cm-1": 673, "symmetry": "Ag", "relative_intensity": null, "raman_active": true, "kinetic_energy": "O 85%", "motion": "stretches Se–O antisymmetrically"}, {"frequency_cm-1": 680, "symmetry": "Au (∥ b)", "relative_intensity": 7, "raman_active": false, "kinetic_energy": "O 85%", "motion": "stretches Se–O antisymmetrically"}, {"frequency_cm-1": 684, "symmetry": "Bu (⊥ b)", "relative_intensity": 38, "raman_active": false, "kinetic_energy": "O 89%", "motion": "stretches Se–O antisymmetrically"}, {"frequency_cm-1": 688, "symmetry": "Ag", "relative_intensity": null, "raman_active": true, "kinetic_energy": "O 84%, Se 16%", "motion": "stretches Se–O antisymmetrically"}, {"frequency_cm-1": 698, "symmetry": "Bg", "relative_intensity": null, "raman_active": true, "kinetic_energy": "O 81%, Se 19%", "motion": "stretches Se–O antisymmetrically"}, {"frequency_cm-1": 701, "symmetry": "Bu (⊥ b)", "relative_intensity": 92, "raman_active": false, "kinetic_energy": "O 83%, Se 17%", "motion": "stretches Se–O antisymmetrically"}, {"frequency_cm-1": 720, "symmetry": "Bg", "relative_intensity": null, "raman_active": true, "kinetic_energy": "O 84%, Se 16%", "motion": "stretches Se–O antisymmetrically"}, {"frequency_cm-1": 726, "symmetry": "Au (∥ b)", "relative_intensity": 17, "raman_active": false, "kinetic_energy": "O 83%, Se 17%", "motion": "stretches Se–O antisymmetrically"}, {"frequency_cm-1": 745, "symmetry": "Bu (⊥ b)", "relative_intensity": 35, "raman_active": false, "kinetic_energy": "O 84%, Se 16%", "motion": "stretches Se–O antisymmetrically"}, {"frequency_cm-1": 756, "symmetry": "Au (∥ b)", "relative_intensity": 0, "raman_active": false, "kinetic_energy": "O 83%, Se 17%", "motion": "stretches Se–O antisymmetrically"}, {"frequency_cm-1": 765, "symmetry": "Ag", "relative_intensity": null, "raman_active": true, "kinetic_energy": "O 85%", "motion": "stretches Se–O antisymmetrically"}, {"frequency_cm-1": 766, "symmetry": "Bg", "relative_intensity": null, "raman_active": true, "kinetic_energy": "O 86%", "motion": "stretches Se–O antisymmetrically"}, {"frequency_cm-1": 803, "symmetry": "Bu (⊥ b)", "relative_intensity": 7, "raman_active": false, "kinetic_energy": "O 90%", "motion": "stretches Se–O symmetrically"}, {"frequency_cm-1": 804, "symmetry": "Ag", "relative_intensity": null, "raman_active": true, "kinetic_energy": "O 91%", "motion": "stretches Se–O symmetrically"}, {"frequency_cm-1": 809, "symmetry": "Au (∥ b)", "relative_intensity": 1, "raman_active": false, "kinetic_energy": "O 90%", "motion": "stretches Se–O symmetrically"}, {"frequency_cm-1": 814, "symmetry": "Au (∥ b)", "relative_intensity": 7, "raman_active": false, "kinetic_energy": "O 91%", "motion": "stretches Se–O symmetrically"}, {"frequency_cm-1": 815, "symmetry": "Bg", "relative_intensity": null, "raman_active": true, "kinetic_energy": "O 90%", "motion": "stretches Se–O symmetrically"}, {"frequency_cm-1": 818, "symmetry": "Bu (⊥ b)", "relative_intensity": 5, "raman_active": false, "kinetic_energy": "O 90%", "motion": "stretches Se–O symmetrically"}, {"frequency_cm-1": 820, "symmetry": "Bg", "relative_intensity": null, "raman_active": true, "kinetic_energy": "O 90%", "motion": "stretches Se–O symmetrically"}, {"frequency_cm-1": 830, "symmetry": "Ag", "relative_intensity": null, "raman_active": true, "kinetic_energy": "O 89%", "motion": "stretches Se–O"}]}, "ground_state": {"method": "r²SCAN", "program": "dft", "energy_above_hull_meV_per_atom": 0, "magnetic_order": "ferromagnetic", "kind_of_order_is_decided_in_this_method": false}, "notes_on_the_results": {"notes": ["The second strongest line, at 701 cm⁻¹, is 92% as strong as the strongest, so a small error could make them change places.", "The Born charges, as means over directions and each element's atoms, are 4.91 for Bi, 1.98 for Cu, 2.83 for Se and −1.93 for O. A line's dipole needn't follow from the mean Born charges, since their principal values run from 3.91 to 5.60 for Bi, from 0.77 to 2.94 for Cu, from 1.31 to 4.06 for Se and from −4.07 to −0.64 for O.", "The remaining notes are on the crystal's structure and ground state.", "The magnetic order is undecided, since the lowest states are too close to rank with confidence.", "Without a U, the gap in r²SCAN of a compound with moments on an open d shell can be several times too narrow."]}, "run_times": {"this_property": ["r²SCAN finite-difference Γ-point phonons with their ground state (38 atoms, 24 k-points, spin-polarised): 23 min on 16 vCPUs (AMD EPYC).", "r²SCAN single point with Berry-phase polarisation, 58 runs (38 atoms, 48 k-points, spin-polarised): 38 s to 1.7 min each on 16 vCPUs (AMD EPYC), summing to 71 min.", "HSE06 single point (38 atoms, 12 k-points, spin-polarised): 1.7 min on 16 vCPUs (AMD EPYC).", "HSE06 DFPT permittivity and Born charges with their ground state (38 atoms, 12 k-points, further k-points of its own for the field's response, spin-polarised): 17 min on 32 vCPUs (AMD EPYC).", "Together these used 35 vCPU-hours."]}}